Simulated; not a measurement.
{"property": "capture of carriers at a defect's level", "host": "polar orthorhombic HfO₂", "formula": "HfO2", "space_group": "Pca2_1", "defect": "C on a site of O", "symbol": "C_O", "level": "(+2/+1)", "lies_on": "site 2 of O's 2 kinds (4 Hf at a mean 2.18 Å in the crystal)", "method": "Every value is calculated by DFT, and not measured, in our plane-wave PAW DFT code. Each is under its method's name: the screened hybrid HSE06; DD-r²SCAN, which is r²SCAN with a share of 1/ε∞ = 0.212 of unscreened exact exchange; the middle-range hybrid HISS; or plain r²SCAN, whose gap is too narrow. The cell has 144 sites, on r²SCAN's lattice, with one mean-value k-point and smooth cutoffs centred on 510 eV (HSE06 and HISS) and 540 eV (DD-r²SCAN and r²SCAN). Each charge's start came from a search of many sites, shapes and spins in r²SCAN and HSE06, on an earlier build. HSE06 relaxed those starts. To find two states that a downhill path joins, one charge's structure is then given the other charge and relaxed. Each method relaxed both states at those spins, and followed each along the line through the minima, with closed shells kept unpolarised. Lower electronic states were searched for at both minima's structures, and not at the other points. The points take a looser SCF tolerance than the default, which moved a test's energy by under 0.2 meV. Where the carrier leaves its orbital on the defect, the difference of the two curves is extended as a straight line. Levels have Kumagai and Oba's correction (Phys. Rev. B 89, 195205), and count from that method's own band edges. The ions beyond the cell are added, as a second vibration that a point charge displaces, to the relaxation energies, Huang–Rhys factors, light, barriers and cross-sections. Cross-sections follow Alkauskas, Yan and Van de Walle (Phys. Rev. B 90, 075202), on each method's anharmonic curves. All take HSE06's electron–phonon coupling with the bands within 26 meV of the edge, uncorrected for the cell's charge, and a point charge's Sommerfeld factor at HSE06's harmonic mean mass. That analysis is by our own code. There is no spin–orbit coupling, dispersion term, vibrational entropy or narrowing of the gap by vibrations.", "lab_check": {"result": "This kind missed most of the marks that were set before it was compared with measurements. Only its levels passed. The figures are HSE06's, mostly for Si, Ge and GaN, and no gate oxide or silicon nitride was checked.", "levels": "Passed in HSE06 and DD-r²SCAN, and missed in the other two. 55 of 57 were found, and missed by 0.13 eV on average (10% of the gap), and by up to 0.67. DD-r²SCAN's missed by 0.13, HISS's by 0.18 and r²SCAN's by 0.28. Differences within a host missed by 0.14 eV, which is 90% of their mean size, though those over 0.2 eV had the right sign in 93% of pairs. The only three in oxides (Ga₂O₃ and ZnO) were all about 0.4 eV too shallow (34 to 71% of their depth). HSE06's gaps of GaN and AlN are 8% too narrow, and the other hybrids' 5 to 16% too wide. Oxides' gaps may be further off.", "relaxation_energies": "Missed. 20 were too large by 0.17 eV on average (53% of the measured mean), as an offset and not a factor, and the other hybrids' were larger still. In GaN about 0.07 eV of that comes from how the measured ones are defined. Changes within a host were good to 28%, and those over 0.1 eV had the right sign in 96% of pairs. Ten phonon energies were 37% too low, largely as they leave out the ions beyond the cell.", "light": "Missed. All 16 energies were too low, by 0.45 eV on average (17%; DD-r²SCAN's missed by 12% and HISS's by 11%) and by up to 1.3 in ZnO, though changes over 0.2 eV within a host all had the right sign. Ten widths in GaN were within 11% on average, but their order was unreliable.", "cross_sections": "Missed badly. 30 of 44 got a value. The 16 that release under three times their relaxation energy were off by a median factor of 10, and by up to 10⁵. The other 14 were off by a median factor of about 6,000, and by up to 10¹⁰ or more, nearly all too low, as were all 7 at attractive centres.", "barriers": "Missed. The cross-sections' own had a value for only 11, which missed by 0.02 eV on average, or as much as their size. Of the 16 classical barriers on the curves, 8 were under 0.1 eV, and the rest were 0.12 to 2.3 eV. So a high barrier or a small cross-section here doesn't show that the real capture is slow."}, "known_error": "A random sample, of 69 levels of 25 defects, was repeated in HSE06 in a cell about twice as large, at one k-point. In gaps over 2 eV the levels moved by 0.3% of the gap on average, the relaxation energies by 1.5% of their mean and the barriers by 5% of theirs. In narrower gaps those were 1.3%, 7% and 27%, the last mostly in a few cases. Cross-sections typically moved under twofold, but at worst by over 10⁵ (in Ge). By the later, fuller set of those repeats, about one in nine distances between the minima, and one in seven Huang–Rhys factors, moved by 10% or more. Searching 26 crossings in all coordinates changed their barriers by about 20% of their mean, and lowered 5 by over 0.1 eV. In a small cell, VASP's HSE06 repeated 172 sums of the two relaxation energies to 0.3% of their mean in the wider gaps, and to 0.5% in the narrower. In one more it ended in another electronic state, and was 55% higher. A barrier that rests on an extended curve is rough. Searching 61 defects again, with three times the random moves, found a lower state at 7 of their 183 stable charges (4%).", "definitions": "Q is the mass-weighted distance along the straight line from the higher charge's minimum (x = 0) to the lower's (x = 1). A charge's relaxation energy is its energy at the other's structure above its own minimum. Its phonon energy is from the cell's curvature along Q about that minimum, and its Huang–Rhys factor counts the phonons in its relaxation. A barrier on the curves is the least classical energy at which the two states meet, with the carrier at its band's edge. Tunnelling or a crossing off the line can make a real activation energy far lower, and a repulsive centre's field adds to it. Marcus's is (released − λ)²/4λ, for the mean relaxation energy λ, where the two are within twofold. A capture is inverted if it releases more than the final charge's relaxation energy. Light's energies are vertical ones, between the level and that band's edge. They're given where they lie in the gap and both charges keep the carrier on the defect, and don't show that it glows. A width is at half height, for a Gaussian. It takes one vibration along the line for all those in the cell, and so is narrower than they would give wherever soft and stiff ones both take part. A cross-section is for direct capture by many phonons alone, into one final structure, and is the coefficient over √(3kT/m), with the density-of-states mass. It leaves out capture through excited or hydrogen-like states, other vibrations, Auger capture and light, so a real one can be far larger. The carrier is taken to be in its band, though many oxides trap holes by themselves. A host's atom between the sites, with an empty site beside it, has sometimes just swung aside by about 1 Å, with its bonds whole. A small v is a vacancy.", "band_gap_eV": {"HSE06": 6.09, "DD-r²SCAN": 6.88, "HISS": 6.97, "r²SCAN": 4.94}, "level_above_valence_band_eV": {"HSE06": 4.51, "DD-r²SCAN": 4.91, "HISS": 5.2, "r²SCAN": 3.67}, "distance_between_the_minima_u½Å": {"HSE06": 3.46, "DD-r²SCAN": 3.55, "HISS": 3.57, "r²SCAN": 3.38}, "longest_move_of_an_atom_Å": {"HSE06": 0.16, "DD-r²SCAN": 0.17, "HISS": 0.17, "r²SCAN": 0.16}, "part_of_each_relaxation_energy_from_ions_beyond_the_cell_eV": 0.29, "states": [{"charge": 2, "net_spin_μB": 0, "structure_in_HSE06": "One C lies between the sites, with 2 O at 1.47 to 1.49 Å and 3 Hf at 2.17 to 2.80 Å. A 4-fold site of O is empty, 1.38 Å from the C.", "relaxation_energy_eV": {"HSE06": 1.18, "DD-r²SCAN": 1.23, "HISS": 1.29, "r²SCAN": 1.11}, "phonon_energy_meV": {"HSE06": 25, "DD-r²SCAN": 25, "HISS": 25, "r²SCAN": 24}, "Huang_Rhys_factor": {"HSE06": 40.0, "DD-r²SCAN": 42.0, "HISS": 43.0, "r²SCAN": 37.0}}, {"charge": 1, "net_spin_μB": 1, "structure_in_HSE06": "One C lies between the sites, with 2 O at 1.48 Å and 3 Hf at 2.17 to 2.73 Å. A 4-fold site of O is empty, 1.48 Å from the C.", "relaxation_energy_eV": {"HSE06": 1.1, "DD-r²SCAN": 1.17, "HISS": 1.22, "r²SCAN": 1.01}, "phonon_energy_meV": {"HSE06": 25, "DD-r²SCAN": 26, "HISS": 26, "r²SCAN": 25}, "Huang_Rhys_factor": {"HSE06": 36.0, "DD-r²SCAN": 38.0, "HISS": 39.0, "r²SCAN": 33.0}}], "electron_capture": {"reaction": "C_O(+2) + e⁻ → C_O(+1)", "centre": "attractive", "energy_released_eV": {"HSE06": 1.58, "DD-r²SCAN": 1.97, "HISS": 1.77, "r²SCAN": 1.27}, "barrier_rests_on_an_extended_curve_in": "HSE06, DD-r²SCAN, HISS and r²SCAN", "barrier_on_the_curves_eV": {"HSE06": 0.06, "HISS": 0.07, "r²SCAN": 0.02}, "Marcus's_barrier_eV": {"HSE06": 0.04, "DD-r²SCAN": 0.12, "HISS": 0.05, "r²SCAN": 0.01}, "emitted_light_eV": {"HSE06": 0.48, "DD-r²SCAN": 0.79, "HISS": 0.55, "r²SCAN": 0.26}, "its_width_at_0_K_eV": {"DD-r²SCAN": 0.48}, "absorbed_light_that_frees_the_carrier_eV": {"HSE06": 2.76, "DD-r²SCAN": 3.2, "HISS": 3.06, "r²SCAN": 2.38}, "doubts_on_the_cross_section": "A value over 2.2e-14 cm² passes what s-wave scattering allows at 300 K, so it only shows that the capture is very fast.", "direct_multiphonon_cross_section_at_300_K_cm²": {"HSE06": 2.2e-14, "DD-r²SCAN": 1.9e-15, "HISS": 1.5e-14, "r²SCAN": 6.1e-14}, "its_range_among_the_hybrids_in_decades": 1.1, "in_HSE06": {"coupling_eV_per_u½Å": 0.012, "coupling_taken_at": "C_O(+1)", "Sommerfeld_factor_at_300_K": 20.0, "coefficient_at_300_K_cm³_per_s": 1.8e-07, "cross_section_cm²": {"150 K": 2.7e-14, "450 K": 2e-14}, "its_activation_energy_near_300_K_eV": -0.01}}, "hole_capture": {"reaction": "C_O(+1) + h⁺ → C_O(+2)", "centre": "repulsive", "energy_released_eV": {"HSE06": 4.51, "DD-r²SCAN": 4.91, "HISS": 5.2, "r²SCAN": 3.67}, "barrier_rests_on_an_extended_curve_in": "HSE06", "barrier_on_the_curves_eV": {"HSE06": "over 2.5", "DD-r²SCAN": "over 2.5", "HISS": "over 2.5"}, "Marcus's_barrier_eV": {"HSE06": 2.48, "DD-r²SCAN": "over 2.5", "HISS": "over 2.5", "r²SCAN": 1.61}, "emitted_light_eV": {"HSE06": 3.33, "DD-r²SCAN": 3.68, "HISS": 3.91, "r²SCAN": 2.56}, "its_width_at_0_K_eV": {"HSE06": 0.5, "DD-r²SCAN": 0.51, "HISS": 0.52, "r²SCAN": 0.49}, "absorbed_light_that_frees_the_carrier_eV": {"HSE06": 5.61, "DD-r²SCAN": 6.08, "HISS": 6.42, "r²SCAN": 4.67}, "doubts_on_the_cross_section": "In HSE06 the capture releases over three times its relaxation energy, where one vibration gives far too little, and other routes usually take over.", "direct_multiphonon_cross_section_at_300_K_cm²": {"HSE06": "under 1e-24", "DD-r²SCAN": "under 1e-24", "HISS": "under 1e-24", "r²SCAN": "under 1e-24"}, "in_HSE06": {"coupling_eV_per_u½Å": 0.0057, "coupling_taken_at": "C_O(+2)", "Sommerfeld_factor_at_300_K": 0.0097}}, "agreement_between_methods": {"the_level_lies": {"in the gap's upper half": "HSE06, DD-r²SCAN, HISS and r²SCAN"}, "the_lower_barrier_on_the_curves_is": {"the electron's": "HSE06, DD-r²SCAN, HISS and r²SCAN"}, "the_electron's_capture_is": {"inverted": "HSE06, DD-r²SCAN, HISS and r²SCAN"}, "the_hole's_capture_is": {"inverted": "HSE06, DD-r²SCAN, HISS and r²SCAN"}, "range_of_λ_among_the_hybrids_as_percent_of_its_mean": 9}, "atoms_in_HSE06": {"orbital_that_takes_the_carrier": "By Löwdin's projections at x = 0.5 and one k-point, which can make like atoms differ, it has 34% on Hf3 (mostly d), 20% on Hf4 (mostly d) and 13% on Hf1 (mostly d), and 3% on the half of the atoms that is furthest from the defect.", "bonds_and_near_distances_that_change_most_Å_from_+2_to_+1": ["Hf3–Hf4 3.62 → 3.39", "O3–Hf7 2.188 → 2.061", "Hf3–O9 2.052 → 2.164", "Hf4–O8 2.196 → 2.270", "Hf5–C1 2.800 → 2.730", "Hf5–O1 2.312 → 2.251", "Hf6–O6 2.178 → 2.121"], "columns": "atom | place at x = 0, in Å from the defect's middle | move to x = 1, in Å | moments at x = 0 and 1, in μB | Bader charges likewise", "nearest_atoms": ["C1 | -0.15 0.65 0.16 | 0.06 0.11 0.03 | 0.00 0.05 | -0.06 -0.08", "O1 | 0.72 1.84 0.21 | 0.04 0.13 0.06 | 0.00 0.02 | -1.26 -1.26", "O2 | -1.49 1.23 0.45 | 0.03 0.03 0.02 | 0.00 0.01 | -1.26 -1.26", "Hf1 | -1.30 0.36 -1.65 | 0.05 -0.05 0.07 | 0.00 0.13 | 2.62 2.58", "Hf3 | -0.95 -2.12 1.22 | 0.04 0.06 -0.13 | 0.00 0.32 | 2.77 2.47", "O3 | 0.79 -2.85 0.36 | 0.06 -0.14 0.04 | 0.00 0.04 | -1.40 -1.42", "Hf4 | 1.45 -2.10 -1.48 | -0.08 0.02 0.07 | 0.00 0.22 | 2.75 2.61", "O4 | 0.33 -0.68 -2.60 | 0.00 0.01 -0.04 | 0.00 0.02 | -1.41 -1.42", "O5 | 2.62 -0.96 -0.15 | 0.01 -0.02 0.02 | 0.00 0.00 | -1.40 -1.41", "O6 | -2.35 -1.02 -0.20 | -0.08 0.05 0.02 | 0.00 0.03 | -1.41 -1.42", "O7 | 0.36 -0.79 2.43 | -0.01 0.01 -0.03 | 0.00 0.00 | -1.40 -1.40", "Hf5 | -0.93 3.15 1.18 | 0.01 0.03 0.00 | 0.00 0.00 | 2.77 2.77", "Hf6 | -3.51 0.27 1.11 | -0.02 0.00 0.02 | 0.00 0.01 | 2.78 2.77", "O8 | 2.96 -1.04 -2.67 | -0.01 0.00 0.01 | 0.00 0.00 | -1.40 -1.40", "O9 | -0.37 -3.08 2.94 | 0.02 0.01 -0.02 | 0.00 0.01 | -1.37 -1.37", "Hf7 | 1.72 -4.69 1.09 | 0.01 -0.03 0.01 | 0.00 0.01 | 2.80 2.79"]}, "curves_in_HSE06": {"columns": "x | Q in u½Å | the cell's energy in eV above its own minimum, of C_O(+2) | of C_O(+1). Brackets mark a point that the curve leaves out, as one charge's electrons are changing their state there or before it, and a dash one that wasn't obtained.", "points": ["-1.73 | -5.99 | 2.605 | –", "-1.27 | -4.40 | 1.402 | –", "-0.83 | -2.88 | 0.600 | (1.901)", "-0.40 | -1.38 | 0.139 | (1.429)", "0.00 | 0.00 | 0.000 | 0.811", "0.25 | 0.87 | 0.055 | 0.476", "0.50 | 1.73 | 0.220 | 0.219", "0.75 | 2.60 | 0.496 | 0.056", "1.00 | 3.46 | 0.886 | 0.000", "1.40 | 4.84 | 1.742 | 0.151", "1.79 | 6.18 | 2.866 | 0.612", "2.18 | 7.53 | 4.267 | 1.410", "2.58 | 8.92 | (5.933) | 2.610"]}, "host_crystal": {"primitive_cell_Å": ["0.0000 5.0301 0.0000", "0.0000 0.0000 5.0588", "5.2461 0.0000 0.0000"], "supercell_matrix": [[-2, 1, -1], [1, -2, -1], [-1, -2, 1]], "nearest_image_Å": 12.4, "means_over_directions_in_r²SCAN": {"optical_permittivity": 4.71, "static_permittivity": 21.6, "mean_longitudinal_optical_phonon_meV": 81}, "masses_of_one_band_and_valley_in_HSE06": {"electron": {"density_of_states": 1.9, "harmonic_mean": 1.8}, "hole": {"density_of_states": 3.5, "harmonic_mean": 1.9}}}, "notes_on_the_results": {"notes_with_values_in_HSE06_unless_they_name_another_method": ["In C_O(+2), C has left its site.", "This C_O(+1) lies 1.55 eV above the lowest that was found at that charge, and so is metastable. The level between the two charges' lowest states is at 2.96 eV from the valence band's edge.", "In C_O(+1), C has left its site."]}, "run_times": ["HSE06 relaxation and search for lower electronic states in our DFT code, 4 runs (144 atoms): 29 to 41 s each on one H100.", "HSE06 in our DFT code: both charges' relaxations, the points of both curves, and the searches for lower electronic states (144 atoms): 225 s on one H100.", "HSE06 relaxation of the perfect supercell, and band edges in the primitive cell, in our DFT code (144 atoms): 20 s on one H200.", "HSE06 electron–phonon couplings with the band edges in our DFT code (144 atoms): 207 s on one H100.", "DD-r²SCAN in our DFT code: both charges' relaxations, the points of both curves, and the searches for lower electronic states (144 atoms): 314 s on one H100.", "DD-r²SCAN relaxation of the perfect supercell, and band edges in the primitive cell, in our DFT code (144 atoms): 23 s on one H200.", "HISS in our DFT code: both charges' relaxations, the points of both curves, and the searches for lower electronic states (144 atoms): 415 s on one H100.", "HISS relaxation of the perfect supercell, and band edges in the primitive cell, in our DFT code (144 atoms): 46 s on one H200.", "r²SCAN in our DFT code: both charges' relaxations, the points of both curves, and the searches for lower electronic states (144 atoms): 1,134 s on 32 vCPUs (AMD EPYC 9755).", "r²SCAN relaxation of the perfect supercell, and band edges in the primitive cell, in our DFT code (144 atoms): 34 s on 32 vCPUs (AMD EPYC)."]}